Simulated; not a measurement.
{"formula": "KNdSiS4", "space_group": "P2_1", "property": "infrared spectrum", "method": {"name": "r²SCAN+rVV10, from the harmonic vibrations at Γ and the Born charges, with the response to a field in r²SCAN", "program": "our DFT code", "known_error": "In our tests of r²SCAN on 200 measured infrared and Raman lines of 41 crystals, half of the frequencies were within 1.6% and nine in ten within 7%, soft ones worst, but no intensity was compared with a measurement; none of those tests used our PAW files with 4f in the core."}, "notes": ["By symmetry, the optical modes are 20A + 19B, seen in both Raman and infrared spectra.", "Only a few kinds of bond are examined in naming a mode's motion, so it may also stretch others.", "The lines are at their harmonic, transverse frequencies. Stability away from Γ wasn't calculated. Intensities are areas, averaged over directions and for a mole of the formula as it's written. A relative one has the largest as 100. Brackets give the direction of the field that is absorbed. Only the main shares of the kinetic energy are given.", "The remaining notes are on the crystal's structure and ground state.", "Nd is calculated as trivalent, with its 4f electrons held in the core, so their moment and levels are left out. Its PAW file is pslibrary's, regenerated with an added f projector that was set by agreement with VASP.", "The gap in r²SCAN+rVV10 is usually too narrow, but the 4f levels that are left out, above all Pr's and Tb's, can really lie inside a wide gap, and make the real one narrower still."], "values": {"infrared_active_lines": 39, "strongest_line_cm-1": 567, "its_intensity_km_per_mol": 503, "total_intensity_km_per_mol": 2224, "highest_polar_longitudinal_frequency_cm-1": 596, "lines": [{"frequency_cm-1": 75, "symmetry": "A (∥ b)", "relative_intensity": 0, "raman_active": true, "kinetic_energy": "K 61%, Nd 27%"}, {"frequency_cm-1": 78, "symmetry": "B (⊥ b)", "relative_intensity": 1, "raman_active": true, "kinetic_energy": "K 80%"}, {"frequency_cm-1": 79, "symmetry": "A (∥ b)", "relative_intensity": 0, "raman_active": true, "kinetic_energy": "K 50%, Nd 37%"}, {"frequency_cm-1": 83, "symmetry": "A (∥ b)", "relative_intensity": 14, "raman_active": true, "kinetic_energy": "S 53%, Nd 29%"}, {"frequency_cm-1": 83, "symmetry": "B (⊥ b)", "relative_intensity": 0, "raman_active": true, "kinetic_energy": "K 51%, Nd 43%"}, {"frequency_cm-1": 89, "symmetry": "B (⊥ b)", "relative_intensity": 0, "raman_active": true, "kinetic_energy": "S 36%, Nd 31%, K 25%"}, {"frequency_cm-1": 91, "symmetry": "A (∥ b)", "relative_intensity": 6, "raman_active": true, "kinetic_energy": "Nd 60%, S 27%"}, {"frequency_cm-1": 94, "symmetry": "A (∥ b)", "relative_intensity": 3, "raman_active": true, "kinetic_energy": "K 43%, Nd 29%, S 23%"}, {"frequency_cm-1": 116, "symmetry": "B (⊥ b)", "relative_intensity": 0, "raman_active": true, "kinetic_energy": "S 51%, K 29%, Nd 16%"}, {"frequency_cm-1": 117, "symmetry": "A (∥ b)", "relative_intensity": 0, "raman_active": true, "kinetic_energy": "K 59%, S 33%"}, {"frequency_cm-1": 125, "symmetry": "A (∥ b)", "relative_intensity": 0, "raman_active": true, "kinetic_energy": "S 69%, K 30%", "motion": "turns SiS₄ groups"}, {"frequency_cm-1": 135, "symmetry": "B (⊥ b)", "relative_intensity": 14, "raman_active": true, "kinetic_energy": "K 79%"}, {"frequency_cm-1": 140, "symmetry": "B (⊥ b)", "relative_intensity": 2, "raman_active": true, "kinetic_energy": "S 80%"}, {"frequency_cm-1": 150, "symmetry": "A (∥ b)", "relative_intensity": 0, "raman_active": true, "kinetic_energy": "S 56%, Si 24%, K 19%", "motion": "shifts SiS₄ groups"}, {"frequency_cm-1": 155, "symmetry": "B (⊥ b)", "relative_intensity": 28, "raman_active": true, "kinetic_energy": "S 47%, Nd 33%, Si 18%"}, {"frequency_cm-1": 162, "symmetry": "B (⊥ b)", "relative_intensity": 5, "raman_active": true, "kinetic_energy": "S 78%", "motion": "turns SiS₄ groups"}, {"frequency_cm-1": 163, "symmetry": "A (∥ b)", "relative_intensity": 3, "raman_active": true, "kinetic_energy": "S 66%, Nd 26%", "motion": "stretches Nd–S"}, {"frequency_cm-1": 165, "symmetry": "B (⊥ b)", "relative_intensity": 45, "raman_active": true, "kinetic_energy": "S 52%, Nd 37%", "motion": "stretches Nd–S"}, {"frequency_cm-1": 173, "symmetry": "A (∥ b)", "relative_intensity": 12, "raman_active": true, "kinetic_energy": "S 65%, Nd 21%", "motion": "stretches Nd–S"}, {"frequency_cm-1": 186, "symmetry": "A (∥ b)", "relative_intensity": 5, "raman_active": true, "kinetic_energy": "S 87%", "motion": "turns SiS₄ groups"}, {"frequency_cm-1": 190, "symmetry": "B (⊥ b)", "relative_intensity": 2, "raman_active": true, "kinetic_energy": "S 97%", "motion": "turns SiS₄ groups"}, {"frequency_cm-1": 204, "symmetry": "A (∥ b)", "relative_intensity": 3, "raman_active": true, "kinetic_energy": "S 94%", "motion": "bends SiS₄ groups"}, {"frequency_cm-1": 222, "symmetry": "B (⊥ b)", "relative_intensity": 2, "raman_active": true, "kinetic_energy": "S 94%", "motion": "bends SiS₄ groups"}, {"frequency_cm-1": 225, "symmetry": "A (∥ b)", "relative_intensity": 13, "raman_active": true, "kinetic_energy": "S 87%", "motion": "bends SiS₄ groups"}, {"frequency_cm-1": 235, "symmetry": "B (⊥ b)", "relative_intensity": 0, "raman_active": true, "kinetic_energy": "S 89%", "motion": "bends SiS₄ groups"}, {"frequency_cm-1": 248, "symmetry": "A (∥ b)", "relative_intensity": 8, "raman_active": true, "kinetic_energy": "S 93%", "motion": "bends SiS₄ groups"}, {"frequency_cm-1": 262, "symmetry": "B (⊥ b)", "relative_intensity": 9, "raman_active": true, "kinetic_energy": "S 95%", "motion": "bends SiS₄ groups"}, {"frequency_cm-1": 272, "symmetry": "B (⊥ b)", "relative_intensity": 21, "raman_active": true, "kinetic_energy": "S 85%", "motion": "bends SiS₄ groups"}, {"frequency_cm-1": 275, "symmetry": "A (∥ b)", "relative_intensity": 1, "raman_active": true, "kinetic_energy": "S 89%", "motion": "bends SiS₄ groups"}, {"frequency_cm-1": 294, "symmetry": "A (∥ b)", "relative_intensity": 0, "raman_active": true, "kinetic_energy": "S 90%", "motion": "bends SiS₄ groups"}, {"frequency_cm-1": 299, "symmetry": "B (⊥ b)", "relative_intensity": 15, "raman_active": true, "kinetic_energy": "S 88%", "motion": "bends SiS₄ groups"}, {"frequency_cm-1": 406, "symmetry": "A (∥ b)", "relative_intensity": 0, "raman_active": true, "kinetic_energy": "S 100%", "motion": "stretches Si–S symmetrically"}, {"frequency_cm-1": 408, "symmetry": "B (⊥ b)", "relative_intensity": 2, "raman_active": true, "kinetic_energy": "S 100%", "motion": "stretches Si–S symmetrically"}, {"frequency_cm-1": 509, "symmetry": "A (∥ b)", "relative_intensity": 75, "raman_active": true, "kinetic_energy": "Si 62%, S 38%", "motion": "stretches Si–S antisymmetrically"}, {"frequency_cm-1": 511, "symmetry": "B (⊥ b)", "relative_intensity": 4, "raman_active": true, "kinetic_energy": "Si 61%, S 38%", "motion": "stretches Si–S antisymmetrically"}, {"frequency_cm-1": 526, "symmetry": "A (∥ b)", "relative_intensity": 5, "raman_active": true, "kinetic_energy": "Si 63%, S 37%", "motion": "stretches Si–S antisymmetrically"}, {"frequency_cm-1": 534, "symmetry": "B (⊥ b)", "relative_intensity": 40, "raman_active": true, "kinetic_energy": "Si 62%, S 37%", "motion": "stretches Si–S antisymmetrically"}, {"frequency_cm-1": 566, "symmetry": "A (∥ b)", "relative_intensity": 0, "raman_active": true, "kinetic_energy": "Si 66%, S 34%", "motion": "stretches Si–S antisymmetrically"}, {"frequency_cm-1": 567, "symmetry": "B (⊥ b)", "relative_intensity": 100, "raman_active": true, "kinetic_energy": "Si 66%, S 33%", "motion": "stretches Si–S antisymmetrically"}]}, "structure": {"cell": {"a": 6.491, "b": 6.612, "c": 8.554, "beta": 107.76}, "sites": [["K", "2a", 0.2244, 0, 0.433], ["Nd", "2a", 0.2708, 0.0147, 0.9488], ["Si", "2a", 0.2849, 0.487, 0.1857], ["S", "2a", 0.0904, 0.4865, 0.3411], ["S", "2a", 0.0971, 0.4497, 0.9353], ["S", "2a", 0.4817, 0.7502, 0.2187], ["S", "2a", 0.4829, 0.75, 0.7674]], "relaxed_in": "r²SCAN+rVV10", "starting_structure": "a calculated one from the Open Quantum Materials Database"}, "ground_state": {"method": "r²SCAN+rVV10", "program": "our DFT code", "energy_above_hull_meV_per_atom": 0, "magnetic_order_without_4f_moments": "none"}, "notes_on_the_results": {"notes": ["The Born charges, as means over directions and each element's atoms, are 1.34 for K, 3.43 for Nd, 2.30 for Si and −1.77 for S. A line's dipole needn't follow from the mean Born charges, since their principal values run from 1.14 to 1.71 for K, from 2.27 to 4.37 for Nd, from 1.46 to 3.01 for Si and from −2.50 to −1.04 for S."]}, "run_times": {"this_property": ["Our DFT code, r²SCAN+rVV10 finite-difference Γ-point phonons with their ground state (14 atoms, 24 k-points): 30 min on 16 vCPUs (Intel Xeon).", "Our DFT code, r²SCAN DFPT permittivity and Born charges with their ground state (14 atoms, 24 k-points, 32-point k-mesh for the field's response in a reduced basis, 6×6×6 k-mesh for the sum of the electric susceptibility): 86 s on 16 vCPUs (AMD EPYC).", "Together these used 8.3 vCPU-hours."]}}